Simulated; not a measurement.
{"formula": "MgAl2O4", "space_group": "Fd-3m", "property": "sound speeds, the Debye temperature, and rough estimates of the thermal conductivity", "method": {"name": "Christoffel's equation for sound, starting from the crystal as relaxed in optB88-vdW", "program": "VASP 6.6.1", "run_in": "optB88-vdW", "by_quantity": ["Debye temperature, longitudinal speed of sound, transverse speed of sound: optB88-vdW, from the elastic constants"], "in_general": "The elastic constants, from strained cells in the ground state's own method, give the speeds and the Debye temperature. Cahill's model gives the conductivity of a glass, and Slack's formula a rough one for the crystal, with no scattering calculated and the anharmonicity guessed from Poisson's ratio. In our test on 51 measured crystals, with r²SCAN's elastic constants, Slack's was typically off by a factor of 2.6, either way. The ground state's own program gives the stresses. Our own scripts fit the elastic constants to them, and apply the published formulas."}, "values": {"longitudinal_sound_speed_of_a_polycrystal_in_km/s": 9.58, "shear_sound_speed_of_a_polycrystal_in_km/s": 5.36, "Debye_mean_of_the_sound_speeds_in_km/s": 5.87, "highest_sound_speed_in_any_direction_in_km/s": 10.43, "lowest_sound_speed_in_any_direction_in_km/s": 4.07, "acoustic_impedance_of_a_polycrystal_in_MRayl": 33.6, "Debye_temperature_from_the_elastic_constants_in_K": 822, "least_lattice_thermal_conductivity_at_300_K_by_Cahill's_model_in_W/(m_K)": 1.64, "lattice_thermal_conductivity_at_300_K_by_Slack's_formula_in_W/(m_K)": 16.7}, "structure": {"origin_choice": 2, "cell": {"a": 8.139}, "sites": [["Mg", "8a", 0.125, 0.125, 0.125], ["Al", "16d", 0.5, 0.5, 0.5], ["O", "32e", 0.2634, 0.2634, 0.2634]], "relaxed_in": "optB88-vdW", "starting_structure": "a measured one from the Crystallography Open Database"}, "notes_on_the_results": {"notes": ["Sound, from the elastic constants by VASP's optB88-vdW: in a polycrystal 9.58 km/s lengthwise and 5.36 in shear, from a bulk modulus of 188 GPa, a shear modulus of 101 GPa and a density of 3.50 g/cm³. Its acoustic impedance is 33.6 MRayl.", "The three waves' speeds in km/s are 8.70, 6.44 and 6.44 along a. Over all directions they range from 4.07 to 10.43.", "Debye temperature: 822 K, from a mean speed of 5.87 km/s, which is over the single crystal's directions and weights the slowest waves most.", "Cahill's model gives 1.64 W/(m K) at 300 K for the conductivity that its lattice would have as a glass, which is roughly the least that it could have.", "Slack's formula gives 17 W/(m K) at 300 K, for 14 atoms in the primitive cell and a Grüneisen parameter of 1.61, which is only guessed from Poisson's ratio, 0.27. No scattering of phonons was calculated."]}, "run_times": {"this_calculation": ["The learned potential PET-OMat, finite-difference Hessian to precondition DFT's relaxation, 3 runs (14 atoms): 7 to 9 s each on 4 vCPUs (AMD EPYC), summing to 25 s.", "VASP, optB88-vdW relaxation in a fixed cell for the elastic constants, 3 runs (14 atoms, 5×5×5 k-mesh): from 26 s (1 step) to 2.6 min (3 steps) on 16 vCPUs, summing to 5.3 min.", "Together these used 86 vCPU-minutes."]}}